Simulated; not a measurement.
{"formula": "RbNb3VCl11", "space_group": "Pnma", "property": "magnetic ordering temperature, exchange couplings and magnons", "method": {"name": "r²SCAN+U (U = 1 eV on V) fit to collinear orders' energies, with a classical Monte Carlo", "program": "The DFT code and UppASD 6.0.2", "known_error": "On oxides and fluorides with a U it was mostly too low, and came within a quarter of the measured ordering temperature for 7 of 9 in our first test but only 1 of 11 in a second, where it gave 0.1 to 2 times the measured one, and it was far too high for a ferromagnetic iodide."}, "notes": ["These values belong to the calculated collinear order, which may well not be the real one, and another order would have others.", "The couplings are from the energies of collinear orders, with the relaxed crystal held. 9 runs were made, in cells of up to 128 atoms. The k-meshes have 8 to 16 points.", "The model leaves out anisotropy, which can hold a collinear order against a small gain.", "The Curie–Weiss temperature is much rougher than an ordering temperature, and can have the wrong sign where couplings compete.", "A coupling's neighbours are the number of such pairs that an atom of its first site has, on average.", "With the same couplings, quantum spins S would have mean-field and Curie–Weiss temperatures (S + 1)/S times as large as these classical ones.", "With a U the couplings and magnons may still be too strong. Classical spins order too low, which can hide that in the temperature.", "The remaining notes are on the crystal's structure and ground state.", "In our tests on five chlorides and bromides, the gap in r²SCAN with a U was up to 1.5 eV too narrow.", "r²SCAN+U can choose the wrong magnetic order, or give one to a crystal that really has none."], "caution": "Some of these results are doubtful; see the notes after them.", "structure": {"cell": {"a": 13.083, "b": 6.845, "c": 17.281}, "sites": [["Rb", "4c", 0.0087, 0.25, 0.2373], ["Nb", "4c", 0.3097, 0.25, 0.853], ["Nb", "8d", 0.2474, 0.5447, 0.4865], ["V", "4c", 0.3182, 0.25, 0.6629], ["Cl", "4c", 0.1381, 0.25, 0.91], ["Cl", "4c", 0.1723, 0.25, 0.5697], ["Cl", "4c", 0.3248, 0.25, 0.4157], ["Cl", "4c", 0.3439, 0.25, 0.0794], ["Cl", "4c", 0.4626, 0.25, 0.7546], ["Cl", "8d", 0.086, 0.5027, 0.4168], ["Cl", "8d", 0.1059, 0.0051, 0.0792], ["Cl", "8d", 0.2423, 0.0084, 0.7546]], "relaxed_in": "r²SCAN+U (U = 1 eV on V)", "starting_structure": "a measured one from the Crystallography Open Database"}, "values": {"neel_temperature_K": null, "mean_field_temperature_K": null, "curie_weiss_temperature_K": 6.4, "model_keeps_the_order": false, "magnon_bandwidth_meV": null, "mean_spins_with_what_they_induce_μB": {"V": 2.0}, "chief_couplings": [{"pair": "V–V", "distance_Å": 6.85, "neighbours": 2, "spins": "opposed", "J_meV": 1.32}, {"pair": "V–V", "distance_Å": 8.13, "neighbours": 2, "spins": "half opposed", "J_meV": -0.49}]}, "ground_state": {"method": "r²SCAN+U", "program": "dft", "energy_above_hull_meV_per_atom": 0, "magnetic_order": "antiferromagnetic"}, "notes_on_the_results": {"notes": ["They are fitted to E = −Σ J e·e over pairs of unit vectors, so a positive J favours parallel spins. There are 3 couplings, out to 8.1 Å, which take in those of longer bonds. Of the couplings, 1 is too small to tell from none, and taken as none. The fit misses the energies by 0.12 meV per spin, where those energies span 3.3 meV per spin. So large a misfit could hide weak couplings that matter, so the results are rough. One of the orders lies 3.3 meV per spin below the calculated order.", "All of one atom's couplings add up to: V −2.64 meV. In such a sum each counts as positive where it favours this order. In the model, parallel spins lie 2.2 meV per spin below this order, with the structure held.", "Cooled in UppASD, the model ends in a spiral or canted state, 3.1 meV per spin below this order. In that state the V–V pairs at 6.85 Å that are opposed in this order have a mean cosine of +1.00, and the V–V pairs at 8.13 Å that are parallel in this order have a mean cosine of −1.00.", "In a classical Monte Carlo (UppASD) the cooled state orders at 0.55 K, against 14 K in mean field. Since that state isn't the collinear order that was calculated, neither of its temperatures is given as a value. Its couplings of over a twentieth of the strongest join the spins only into chains. The Monte Carlo's figure then rests on what little holds the order together, and on the shape of the sample that was simulated, so it isn't given as a value. Whether and where the real crystal orders would also depend on quantum fluctuations and on the anisotropy, which is left out."]}, "run_times": {"this_property": ["r²SCAN+U single point, 9 runs (spin-polarised): from 27 s (64 atoms, 16 k-points) to 4.7 min (128 atoms, 8 k-points) on 16 vCPUs, summing to 18 min.", "UppASD, classical Heisenberg Monte Carlo temperature scan with the model's ground state (8 spins and 16 couplings per cell, supercells of some thousands of spins): 81 s on 16 vCPUs (AMD EPYC).", "Together these used 5.1 vCPU-hours."]}}